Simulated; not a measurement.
{"material": "amorphous SiO₂/largely crystalline HfO₂ with an oxide layer of 75% Tb and 25% Ca", "family": "dipole layers between amorphous silica and largely crystalline hafnia", "design": {"dopant": "Tb", "codopant": "Ca", "share": 25}, "added_cations_1e14_per_cm2": {"Ca": 1.81, "Tb": 5.44}, "method": "Learned potentials made this structure. NEP89 quenched the two films, and PET-MAD relaxed them, and then, with every mass set to 25 u, melted the middle of the stack at 5000 K, held it at 3200 K for 4.5 ps, cooled it to 1400 K in 9 ps and then to 100 K, and relaxed it. r²SCAN in our DFT code at 500 eV (PAW, Γ point, dipole correction) then relaxed it for up to 12 steps, towards 0.12 eV/Å. Atoms tagged 0 stayed where the potentials put them, and those tagged 2 moved as one body. The undoped stacks' and crystalline oxides' values were calculated beforehand in our DFT code, with the same PAW files. A threshold shift is the vacuum step of a blank, which is the same stack with a layer of HfO₂, less this stack's. The learned potential is poor for open 4f shells, so it melted Y in place of Tb, and only the DFT relaxation tells the two apart. There Tb is trivalent, with its 4f electrons held in the core, so their levels are left out of the gap.", "check_against_measurements": "This method missed its check: for six elements, differences between mean shifts were 0.32 V off, where 0.25 was allowed and predicting no change gives 0.44. That supports a large change's direction, and not its size. The other quantities are unchecked. No measured shift was compared for Ca. No measured shift was compared for Tb.", "limits": "There is no silicon channel, gate metal or fixed charge, and the layer was put at the interface by hand. The potentials have no explicit long-range electrostatics. PET-MAD's energies favour large dipoles more than r²SCAN's do, so it probably exaggerates differences between layers. The slab's free faces can set its gap. The melt's height is fixed by an assumed volume for each oxide, which the added thickness mostly repeats.", "note": "This is one small glass. Its step scatters from glass to glass by 0.6 to 1.2 V, depending on the layer, so only the mean of many is a prediction. A state's shares are as our DFT code divides it among the atoms, and another division would give other shares.", "caution": "Some of these results are doubtful; see the notes after them.", "zero_of_the_shifts": "The blank only adds HfO₂ to HfO₂, which should shift nothing, yet its vacuum step lies 0.26 ± 0.05 V from that of the stack with no layer, for an unknown cause. So the zero of these shifts is unsure by about that much, and those from the blank were mostly more negative than the measured ones.", "threshold_shift_of_all_cells_V": {"mean": -0.544, "standard_error": 0.074, "cells": 127, "mean_from_the_stack_with_no_layer": -0.282}, "r2SCAN": {"vacuum_step_hafnia_less_silica_eV": -1.693, "slab_gap_eV": 4.017, "highest_filled_state_shares": {"O": 0.95, "Si": 0.02, "Hf": 0.01, "Tb": 0.02, "Ca": 0.0}, "lowest_empty_state_shares": {"O": 0.41, "Si": 0.0, "Hf": 0.59, "Tb": 0.0, "Ca": 0.0}, "threshold_shift_V": 0.192, "largest_force_left_eV_per_angstrom": 0.065, "dopants": {"Ca": {"effective_coordination_number": 4.68, "oxygen_bond_angstrom": 2.307, "share_of_its_oxygens_on_Si": 0.8, "share_of_its_oxygens_on_Hf": 0.2}, "Tb": {"effective_coordination_number": 5.41, "oxygen_bond_angstrom": 2.287, "share_of_its_oxygens_on_Si": 0.59, "share_of_its_oxygens_on_Hf": 0.44}}, "Si_O_Si_bridges": 40, "oxygens_on_one_Si": 16, "O_O_bonds": 0}, "structure_from_the_learned_potentials": {"cell_angstrom": [10.5, 10.5, 29.0], "elements": "O Si O O O O Si O O O Si O O O Si O O Si O Si O Si O O O Si O Si Si O Si Si O O O O Si O O O O O Si O O O O O Si Si Si Si O O O O O O O O Si O O Si Si Si O O Si O Si O O Hf O Hf Hf Hf Hf O Hf O Hf Hf O O Hf O Hf O Hf O Hf O O Hf O O O Hf O Hf O O O O O O O O O O Hf O O O O O O O O O O O Hf Hf Hf O Hf O O Hf O O O O Hf O Hf O Hf O O O Tb O O Tb O O O Tb O Tb O O Tb O Tb Ca O Ca O", "tags": "0101000010011010010001010111010000100011110111101101010110111110100100111122112212211212121122221111122122211221212221111222122111121211122221211111111111111111111", "positions_angstrom": [[2.121, 7.28, 5.157], [6.365, 8.73, 9.898], [10.264, 1.556, 7.892], [5.759, 2.328, 11.349], [2.691, 8.242, 7.647], [8.355, 8.876, 6.712], [4.831, 10.38, 6.041], [0.05, 10.174, 5.931], [0.277, 8.816, 15.028], [6.27, 8.581, 8.28], [0.687, 0.964, 6.669], [4.966, 0.536, 13.028], [1.438, 2.587, 9.838], [10.127, 7.461, 5.528], [3.398, 1.18, 13.427], [0.096, 8.623, 7.944], [5.405, 4.219, 6.307], [4.919, 6.011, 10.032], [1.073, 3.748, 7.497], [0.381, 2.865, 8.651], [3.674, 9.359, 5.462], [9.151, 4.528, 10.592], [3.021, 3.514, 5.634], [7.88, 8.441, 10.348], [0.8, 4.905, 5.173], [6.448, 3.782, 11.632], [7.794, 3.666, 10.746], [7.45, 3.635, 14.601], [0.868, 6.426, 5.741], [5.54, 4.976, 11.089], [1.425, 3.586, 5.922], [3.498, 0.993, 8.264], [4.831, 1.484, 5.567], [4.603, 10.494, 7.633], [5.915, 10.144, 10.648], [6.742, 6.724, 6.55], [9.913, 8.779, 6.482], [4.023, 2.496, 7.866], [3.221, 0.726, 9.818], [1.349, 5.821, 12.005], [7.45, 0.738, 12.654], [8.934, 6.112, 10.659], [6.857, 8.356, 6.794], [3.332, 5.96, 10.266], [2.651, 8.025, 11.956], [9.779, 3.891, 9.255], [7.397, 7.177, 12.687], [1.055, 6.288, 7.36], [2.185, 6.797, 11.043], [8.466, 7.457, 11.52], [1.317, 7.613, 8.25], [2.049, 1.396, 10.765], [0.813, 2.128, 5.519], [2.833, 1.922, 12.084], [2.126, 0.716, 7.411], [8.8, 2.77, 14.424], [6.271, 2.719, 15.182], [6.137, 9.443, 5.798], [0.819, 0.471, 11.194], [1.265, 7.366, 9.828], [6.086, 0.803, 11.815], [10.034, 4.047, 11.878], [6.873, 4.142, 13.154], [5.452, 5.758, 6.92], [10.111, 10.346, 15.252], [3.242, 7.932, 6.129], [4.287, 6.706, 6.314], [5.367, 7.541, 10.42], [4.372, 2.923, 6.323], [5.309, 5.519, 8.527], [0.392, 4.969, 12.978], [9.88, 5.807, 13.953], [2.64, 1.465, 18.039], [7.661, 5.542, 17.685], [2.576, 3.292, 21.822], [4.327, 4.706, 22.308], [5.482, 7.776, 16.26], [9.431, 3.085, 19.714], [4.326, 9.954, 22.321], [6.081, 5.818, 22.027], [4.321, 5.638, 18.575], [9.575, 3.289, 21.826], [0.826, 4.704, 22.308], [2.51, 8.211, 19.768], [2.463, 6.713, 18.29], [2.576, 0.566, 22.025], [9.649, 8.416, 19.655], [4.325, 8.58, 23.793], [4.263, 0.243, 18.309], [7.822, 3.331, 23.78], [5.948, 8.291, 19.755], [6.061, 4.055, 18.05], [9.577, 2.038, 23.409], [2.576, 8.54, 21.838], [4.323, 3.334, 23.778], [0.827, 9.952, 22.321], [4.556, 1.86, 19.568], [4.855, 5.883, 16.654], [4.21, 7.139, 20.036], [0.505, 5.758, 18.599], [2.72, 10.252, 13.692], [7.828, 4.704, 22.311], [0.826, 6.138, 23.838], [7.787, 9.197, 20.053], [4.327, 0.895, 23.838], [6.074, 3.294, 21.824], [6.074, 8.542, 21.838], [0.922, 4.37, 20.059], [7.83, 4.422, 20.195], [0.827, 0.894, 23.839], [0.829, 3.333, 23.778], [8.531, 9.987, 15.359], [2.577, 7.285, 23.417], [4.315, 4.342, 20.202], [7.832, 6.138, 23.841], [9.576, 0.561, 22.03], [6.078, 0.567, 22.027], [0.855, 9.764, 20.185], [5.407, 8.976, 17.893], [0.597, 1.917, 19.445], [0.592, 5.974, 16.611], [9.578, 5.816, 22.023], [9.575, 8.538, 21.836], [4.326, 6.139, 23.837], [6.242, 3.037, 19.753], [7.825, 9.952, 22.323], [6.077, 2.042, 23.408], [0.766, 7.178, 20.082], [2.64, 2.955, 19.573], [3.005, 4.076, 17.989], [2.577, 9.431, 18.045], [2.577, 2.043, 23.407], [4.336, 9.69, 20.163], [2.575, 5.818, 22.022], [9.134, 6.644, 18.758], [3.657, 7.982, 15.393], [0.936, 0.288, 18.264], [7.827, 0.893, 23.843], [9.578, 7.284, 23.417], [0.827, 8.58, 23.793], [6.078, 7.287, 23.418], [6.315, 6.546, 18.862], [7.822, 8.578, 23.794], [6.172, 8.835, 14.715], [4.45, 3.013, 16.337], [10.421, 9.01, 17.933], [3.527, 2.174, 14.654], [0.955, 9.382, 12.686], [5.233, 0.971, 16.78], [7.465, 7.115, 16.428], [10.468, 0.518, 13.847], [8.529, 7.695, 14.468], [1.081, 3.926, 13.972], [6.68, 0.502, 14.89], [9.677, 8.182, 12.313], [7.869, 1.91, 19.468], [10.218, 4.162, 15.597], [9.535, 4.202, 17.996], [1.762, 7.868, 16.362], [4.353, 8.646, 13.282], [7.912, 4.711, 15.752], [9.502, 1.822, 12.464], [0.168, 0.763, 16.485]]}, "structure_after_r2SCAN": {"cell_angstrom": [10.5, 10.5, 29.0], "elements": "O Si O O O O Si O O O Si O O O Si O O Si O Si O Si O O O Si O Si Si O Si Si O O O O Si O O O O O Si O O O O O Si Si Si Si O O O O O O O O Si O O Si Si Si O O Si O Si O O Hf O Hf Hf Hf Hf O Hf O Hf Hf O O Hf O Hf O Hf O Hf O O Hf O O O Hf O Hf O O O O O O O O O O Hf O O O O O O O O O O O Hf Hf Hf O Hf O O Hf O O O O Hf O Hf O Hf O O O Tb O O Tb O O O Tb O Tb O O Tb O Tb Ca O Ca O", "tags": "0101000010011010010001010111010000100011110111101101010110111110100100111122112212211212121122221111122122211221212221111222122111121211122221211111111111111111111", "positions_angstrom": [[2.121, 7.28, 5.157], [6.246, 8.569, 9.886], [10.264, 1.556, 7.892], [5.606, 2.082, 11.344], [2.691, 8.242, 7.647], [8.355, 8.876, 6.712], [4.831, 10.38, 6.041], [0.05, 10.174, 5.931], [0.344, 8.279, 14.795], [6.27, 8.581, 8.28], [0.687, 0.964, 6.669], [4.9, 0.195, 13.002], [1.35, 2.509, 9.902], [10.127, 7.461, 5.528], [3.298, 0.722, 13.375], [0.096, 8.623, 7.944], [5.405, 4.219, 6.307], [4.816, 5.838, 10.02], [1.073, 3.748, 7.497], [0.381, 2.865, 8.651], [3.674, 9.359, 5.462], [8.899, 4.292, 10.436], [3.021, 3.514, 5.634], [7.732, 8.258, 10.398], [0.8, 4.905, 5.173], [6.308, 3.539, 11.514], [7.503, 3.486, 10.426], [7.434, 3.092, 14.383], [0.868, 6.426, 5.741], [5.364, 4.779, 11.108], [1.425, 3.586, 5.922], [3.498, 0.993, 8.264], [4.831, 1.484, 5.567], [4.603, 10.494, 7.633], [5.736, 9.964, 10.568], [6.742, 6.724, 6.55], [9.913, 8.779, 6.482], [4.023, 2.496, 7.866], [3.203, 0.678, 9.792], [1.076, 5.328, 11.601], [7.368, 0.385, 12.501], [8.728, 5.878, 10.514], [6.857, 8.356, 6.794], [3.219, 5.686, 10.082], [2.563, 7.397, 12.077], [9.682, 3.819, 9.132], [7.298, 6.795, 12.627], [1.055, 6.288, 7.36], [2.059, 6.405, 10.938], [8.323, 7.165, 11.456], [1.317, 7.613, 8.25], [1.972, 1.228, 10.72], [0.813, 2.128, 5.519], [2.733, 1.57, 12.104], [2.126, 0.716, 7.411], [8.75, 2.189, 14.183], [6.211, 2.196, 14.892], [6.137, 9.443, 5.798], [0.777, 0.2, 10.999], [1.279, 7.352, 9.842], [5.957, 0.552, 11.771], [9.67, 3.677, 11.732], [6.899, 3.798, 13.004], [5.452, 5.758, 6.92], [10.171, 9.787, 15.047], [3.242, 7.932, 6.129], [4.287, 6.706, 6.314], [5.228, 7.381, 10.419], [4.372, 2.923, 6.323], [5.309, 5.519, 8.527], [0.235, 4.501, 12.71], [9.884, 5.327, 13.826], [2.711, 0.718, 17.855], [7.742, 4.815, 17.495], [2.667, 2.421, 21.586], [4.418, 3.836, 22.072], [5.519, 7.054, 16.034], [9.518, 2.279, 19.46], [4.417, 9.083, 22.085], [6.172, 4.948, 21.791], [4.402, 4.89, 18.394], [9.666, 2.418, 21.59], [0.917, 3.833, 22.072], [2.599, 7.442, 19.515], [2.572, 5.98, 18.043], [2.667, -0.304, 21.789], [9.746, 7.606, 19.404], [4.416, 7.709, 23.557], [4.339, -0.493, 18.064], [7.914, 2.46, 23.544], [6.031, 7.54, 19.519], [6.146, 3.312, 17.854], [9.668, 1.167, 23.174], [2.667, 7.669, 21.602], [4.414, 2.464, 23.542], [0.918, 9.081, 22.085], [4.651, 1.067, 19.358], [4.909, 5.113, 16.454], [4.301, 6.369, 19.824], [0.66, 4.941, 18.358], [2.689, 9.748, 13.509], [7.919, 3.833, 22.075], [0.917, 5.267, 23.602], [7.884, 8.391, 19.833], [4.418, 0.024, 23.602], [6.165, 2.423, 21.588], [6.165, 7.671, 21.602], [1.006, 3.556, 19.86], [7.926, 3.604, 19.957], [0.918, 0.023, 23.603], [0.92, 2.462, 23.542], [8.597, 9.424, 15.208], [2.668, 6.414, 23.181], [4.404, 3.539, 19.976], [7.923, 5.267, 23.605], [9.667, -0.31, 21.794], [6.17, -0.304, 21.791], [0.951, 8.936, 19.946], [5.468, 8.236, 17.662], [0.672, 1.096, 19.279], [0.705, 5.227, 16.378], [9.669, 4.946, 21.787], [9.666, 7.667, 21.6], [4.418, 5.268, 23.601], [6.34, 2.227, 19.507], [7.916, 9.081, 22.087], [6.168, 1.171, 23.172], [0.867, 6.37, 19.817], [2.706, 2.166, 19.381], [2.997, 3.371, 17.839], [2.651, 8.685, 17.79], [2.668, 1.172, 23.171], [4.409, 8.905, 19.921], [2.666, 4.948, 21.786], [9.261, 5.846, 18.507], [3.711, 7.278, 15.167], [1.018, -0.472, 18.045], [7.918, 0.022, 23.607], [9.669, 6.414, 23.181], [0.918, 7.709, 23.557], [6.169, 6.416, 23.183], [6.396, 5.789, 18.67], [7.913, 7.708, 23.558], [6.18, 8.301, 14.632], [4.486, 2.439, 16.199], [10.485, 8.262, 17.684], [3.31, 1.636, 14.667], [0.928, 8.968, 12.391], [5.317, 0.342, 16.592], [7.497, 6.426, 16.267], [10.452, 0.032, 13.658], [8.57, 7.184, 14.375], [0.979, 3.37, 13.554], [6.734, -0.041, 14.762], [9.587, 7.795, 12.235], [7.956, 1.115, 19.168], [10.274, 3.473, 15.338], [9.682, 3.404, 17.764], [1.779, 7.158, 16.086], [4.359, 8.169, 13.156], [7.981, 4.045, 15.598], [9.468, 1.341, 12.238], [0.248, 0.14, 16.313]]}, "notes_on_the_results": {"known_limit": "Where our DFT code holds a lanthanide's 4f shell in the core, it uses pslibrary's PAW files with an added f projector. That projector was set by agreement with VASP, so a repeat in VASP isn't wholly independent. "}, "run_times": ["melt and quench of 2 cells with the learned potential PET-MAD, 64 runs (163 atoms): 2,043 to 5,479 s each on 4 vCPUs (AMD EPYC, Intel Xeon).", "r²SCAN relaxation in our DFT code, 127 runs (163 atoms): 131 to 1,026 s each on 16 vCPUs (AMD EPYC, Intel Xeon).", "HSE06 single point in our DFT code, 4 runs (163 atoms): 568 to 912 s each on 16 vCPUs (AMD EPYC, Intel Xeon)."]}